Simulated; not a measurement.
{"formula": "Sr2Bi2O2S3", "space_group": "C2/m", "property": "phonon spectrum", "method": {"name": "harmonic phonons by finite displacements in r²SCAN", "program": "The DFT code for the forces and phonopy 4.13 for the interpolation, with our own scripts for the force constants and sums", "known_error": "In our tests of r²SCAN on insulators without moments, the highest optical frequency at Γ, without any longitudinal shift, was typically 1.3% from the measured one (91 crystals) and the entropy at 298 K 1.2% (62), with nine in ten within about 6 and 4%, but one soft polar mode was 30% too low."}, "notes": ["The force constants are from frozen waves at 6 distinct wavevectors, on a superlattice that is at least 7 Å across.", "The LO–TO splitting is from Born charges and ε∞ found by perturbation theory with r²SCAN.", "The optical frequencies at Γ are without the shift of the longitudinal modes.", "On a superlattice under 10 Å across the displacements may be off by 5% or more, since it has few of the long waves on which they rest.", "The sums over the modes are given whether or not the crystal survives to each temperature, and leave out anharmonicity and thermal expansion.", "An instability between the calculated wavevectors could be missed, as could a weak one to a uniform strain.", "The Debye temperature is that of a Debye spectrum with the same mean frequency, and can lie far from the usual one, which rests on the sound waves.", "The dispersion's lines are in the reciprocal axes of the conventional cell, and run from Γ up to the wave that doubles the primitive cell. A point with * is interpolated, which is least sure for the lowest branches, and can make a real mode imaginary. At ζ = 0 the longitudinal modes have their shift for that direction. On a superlattice under 10 Å across, a low mode with * can be off by half or more, as one was in our test of HfVGe.", "Wavevectors q are in the reciprocal axes of the conventional cell.", "The vibrations are calculated without spin–orbit coupling, which can shift them with such heavy atoms.", "The remaining notes are on the crystal's structure and ground state.", "Without spin–orbit coupling, the gap in r²SCAN of a compound of Pb, Bi or Po can be far wider than the real one, as it is in PbTe and Bi₂Te₃.", "With spin–orbit coupling a gap in r²SCAN is usually too narrow, so it needn't be nearer the real one than the gap without."], "structure": {"cell": {"a": 13.143, "b": 3.981, "c": 9.514, "beta": 124.19}, "sites": [["Sr", "4i", 0.0981, 0, 0.3913], ["Bi", "4i", 0.3079, 0, 0.8642], ["O", "4i", 0.313, 0, 0.6509], ["S", "2a", 0, 0, 0], ["S", "4i", 0.3705, 0, 0.2865]], "relaxed_in": "r²SCAN", "starting_structure": "a calculated one, made by putting other elements into a structure from the Materials Project or the Crystallography Open Database and relaxing it with the learned potential PET-OMat"}, "values": {"has_imaginary_modes": false, "highest_frequency_cm-1": 597, "optical_frequencies_at_gamma_cm-1": [50, 62, 71, 76, 85, 102, 102, 116, 117, 135, 145, 153, 155, 167, 184, 221, 251, 254, 316, 318, 336, 338, 533, 581], "highest_longitudinal_frequency_at_gamma_cm-1": 597, "frequencies_at_zone_boundary_cm-1": {"q = (1, 0, 0)": [27, 41, 44, 57, 72, 77, 84, 84, 97, 100, 107, 114, 123, 155, 157, 166, 175, 188, 219, 256, 275, 318, 320, 337, 359, 551, 586], "q = (0, 0, 1/2)": [28, 39, 41, 45, 56, 65, 80, 82, 106, 111, 111, 127, 131, 145, 161, 163, 169, 220, 231, 243, 264, 314, 320, 336, 353, 565, 587], "q = (1, 0, 1/2)": [32, 37, 50, 57, 59, 68, 72, 79, 80, 104, 111, 121, 126, 151, 160, 167, 179, 218, 220, 259, 263, 318, 319, 338, 346, 562, 585], "q = (1/2, 1/2, 0)": [44, 55, 69, 72, 78, 93, 99, 99, 103, 112, 126, 137, 143, 147, 169, 170, 190, 192, 215, 235, 252, 304, 304, 365, 370, 541, 543], "q = (1/2, 1/2, 1/2)": [47, 54, 66, 71, 81, 95, 95, 102, 105, 114, 124, 135, 139, 151, 163, 172, 174, 206, 223, 224, 254, 303, 305, 366, 368, 544, 546]}, "dispersion_cm-1": {"(ζ, 0, 0)": {"ζ = 0": [0, 0, 0, 50, 62, 71, 85, 85, 102, 102, 117, 117, 135, 150, 155, 159, 167, 221, 251, 253, 271, 316, 318, 338, 365, 533, 581], "ζ = 1/2*": [20, 28, 48, 55, 57, 63, 73, 79, 89, 109, 111, 115, 133, 151, 161, 166, 175, 215, 219, 258, 275, 317, 319, 337, 363, 541, 584], "ζ = 1": [27, 41, 44, 57, 72, 77, 84, 84, 97, 100, 107, 114, 123, 155, 157, 166, 175, 188, 219, 256, 275, 318, 320, 337, 359, 551, 586]}, "(0, ζ, 0)": {"ζ = 0": [0, 0, 0, 50, 71, 76, 78, 85, 102, 116, 117, 135, 145, 153, 155, 167, 184, 220, 247, 251, 254, 316, 336, 338, 360, 533, 581], "ζ = 1/2*": [46, 52, 65, 74, 83, 88, 91, 107, 108, 114, 120, 140, 146, 149, 160, 171, 174, 205, 222, 228, 255, 303, 305, 364, 371, 540, 544], "ζ = 1": [27, 41, 44, 57, 72, 77, 84, 84, 97, 100, 107, 114, 123, 155, 157, 166, 175, 188, 219, 256, 275, 318, 320, 337, 359, 551, 586]}, "(0, 0, ζ)": {"ζ = 0": [0, 0, 0, 50, 62, 71, 85, 90, 102, 102, 117, 131, 135, 145, 155, 163, 167, 221, 228, 251, 260, 316, 318, 338, 349, 572, 581], "ζ = 1/4*": [17, 22, 38, 47, 60, 62, 84, 88, 99, 110, 114, 130, 132, 146, 159, 162, 168, 220, 229, 247, 262, 315, 319, 337, 351, 568, 585], "ζ = 1/2": [28, 39, 41, 45, 56, 65, 80, 82, 106, 111, 111, 127, 131, 145, 161, 163, 169, 220, 231, 243, 264, 314, 320, 336, 353, 565, 587]}}, "density_of_states": {"bin_width_cm-1": 40, "percent_of_modes": [2, 18, 19, 14, 12, 8, 5, 6, 5, 4, 0, 0, 0, 5, 3]}, "mean_frequency_cm-1": 192, "mean_frequency_by_element_cm-1": {"Sr": 124, "Bi": 89, "O": 388, "S": 177}, "debye_temperature_of_the_mean_frequency_K": 369, "widest_gap_cm-1": 161, "branch_groups": [{"branches": 21, "range_cm-1": [0, 275], "kinetic_energy_percent": {"S": 42, "Bi": 28, "Sr": 28}}, {"branches": 4, "range_cm-1": [301, 371], "kinetic_energy_percent": {"O": 91}}, {"branches": 2, "range_cm-1": [532, 597], "kinetic_energy_percent": {"O": 94}}], "zero_point_energy_meV_per_atom": 35.8, "vibrational_free_energy_meV_per_atom": {"50 K": 35, "100 K": 30, "200 K": 10, "298 K": -20, "600 K": -155, "1000 K": -393}, "vibrational_entropy_J_per_K_mol_atoms": {"50 K": 4.7, "100 K": 12.8, "200 K": 25.3, "298 K": 34.0, "600 K": 50.5, "1000 K": 63.1}, "isochoric_heat_capacity_J_per_K_mol_atoms": {"50 K": 8.1, "100 K": 15.1, "200 K": 20.7, "298 K": 22.7, "600 K": 24.3, "1000 K": 24.7}, "isochoric_specific_heat_at_298_K_J_per_g_K": 0.283, "mean_on_site_force_constant_N_per_m": {"Sr": 94, "Bi": 166, "O": 157, "S": 66}, "rms_displacement_along_one_axis_at_298_K_Å": {"Sr": 0.102, "Bi": 0.099, "O": 0.1, "S": 0.12}, "rms_displacement_along_one_axis_at_0_K_Å": {"Sr": 0.043, "Bi": 0.035, "O": 0.059, "S": 0.06}, "rms_displacement_by_axis_at_298_K_Å": {"Sr": {"a": 0.097, "b": 0.097, "c": 0.113}, "Bi": {"a": 0.105, "b": 0.097, "c": 0.095}, "O": {"a": 0.104, "b": 0.099, "c": 0.099}, "S": {"a": 0.113, "b": 0.107, "c": 0.149}}}, "ground_state": {"method": "r²SCAN", "program": "dft", "energy_above_hull_meV_per_atom": 0, "magnetic_order": "none"}, "notes_on_the_results": {"notes": ["The zone's boundary is listed only where a wave doubles the cell. The softest mode there has 63% of its kinetic energy on Bi and 33% on S. S moves furthest."]}, "run_times": {"this_property": ["r²SCAN single point, 21 runs (9 atoms, 128 k-points): 21 to 34 s each on 4 vCPUs (AMD EPYC), summing to 8.6 min.", "r²SCAN single point, 60 runs (18 atoms, 64 k-points): 12 to 18 s each on 16 vCPUs, summing to 15 min.", "r²SCAN DFPT permittivity and Born charges with their ground state (9 atoms, 81 k-points, further k-points of its own for the field's response): 38 s on 16 vCPUs (AMD EPYC).", "phonopy, phonon spectrum and thermal properties from given force constants (9 atoms): 3 s on 4 vCPUs (Intel Xeon).", "phonopy, phonon density of states from given force constants (9 atoms): 2 s on 4 vCPUs (Intel Xeon).", "phonopy, phonon dispersion from given force constants (9 atoms): 1 s on 4 vCPUs (Intel Xeon).", "Together these used 4.8 vCPU-hours."]}}